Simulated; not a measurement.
{"formula": "La4IrGe3", "space_group": "Pmm2", "property": "orbital make-up of the electronic states", "method": {"name": "r²SCAN, with Löwdin's projections of the states", "program": "our DFT code", "known_error": "In our tests on 61 crystals, our DFT code and VASP agreed within 0.05 eV on a centre and 1 point on a share nine times in ten, but another choice of orbitals often changes a share by 10 to 60% of itself, and typically moves a centre by 0.1 eV, or by 0.3 for an early metal's d and 0.7 for a metal's p."}, "notes": ["Our DFT code projects the states on free atoms' orbitals, made orthogonal by Löwdin's method, and our own script averages over energy, so counts and shares are approximate.", "A shell's centre is the mean energy of the middle 80% of its filled states, over all its element's atoms, and its marks are the means around their 10% and 90% points. Its count includes its share of the bonds, so a formally empty shell has one too.", "Energies are from the Fermi level, and states are counted down to −12 eV, or −17 for La 5d, Ge 4s and Ge 4p. A shell may have gaps between its marks, so its centre is a mean and needn't be a level. Weight in a distant band can pull a mark far out, and the centre too.", "Densities of states are of both spins, and are converged to about 5%, except beside narrow peaks and in dips. Those at the Fermi level are averaged over about 0.1 eV, so beside a steep edge they take in its tail.", "The rest of the states lies in shells that aren't named, such as most elements' outer s, or in no orbital, as between the atoms. Most metals' empty p shells aren't projected on, so their neighbours' counts and shares take in part of that weight.", "The d shell of La is wide enough to take in part of the neighbours' states, so its weight in the filled states and at the Fermi level can be too high.", "The f shell of La is empty in the free atom, so its count is mixed in from other states, and its weight in the filled states and at the Fermi level depends much on the projection.", "These states are calculated without spin–orbit coupling, which would split Ir 5d."], "caution": "The crystal's structure or ground state is in some doubt; see the notes after the results.", "values": {"filled_shells": {"La 5d": {"electrons_per_atom": 2.1, "centre_eV": -1.96, "lower_mark_eV": -6.2, "upper_mark_eV": -0.3}, "La 4f": {"electrons_per_atom": 0.2, "centre_eV": -1.58, "lower_mark_eV": -4.2, "upper_mark_eV": -0.2}, "Ir 5d": {"electrons_per_atom": 8.0, "centre_eV": -2.48, "lower_mark_eV": -3.4, "upper_mark_eV": -1.2}, "Ge 4s": {"electrons_per_atom": 1.3, "centre_eV": -8.42, "lower_mark_eV": -10.0, "upper_mark_eV": -5.5}, "Ge 4p": {"electrons_per_atom": 2.8, "centre_eV": -2.41, "lower_mark_eV": -4.9, "upper_mark_eV": -0.7}}, "states_at_the_fermi_level_per_eV_per_atom": 0.76, "mean_states_per_eV_per_atom_in_ranges_from_the_fermi_level": {"−1.5 to 0 eV": 0.62, "−0.3 to 0 eV": 0.69, "0 to 0.3 eV": 0.79, "0 to 1.5 eV": 0.83}, "shares_at_the_fermi_level_percent": {"La 5d": 53, "Ge 4p": 20, "Ir 5d": 7, "La 4f": 6, "Ge 4s": 2, "the rest": 12}, "states_at_the_fermi_level_per_eV_per_atom_of_its_element": {"La 5d": 0.8, "La 4f": 0.096, "Ir 5d": 0.43, "Ge 4s": 0.032, "Ge 4p": 0.41}}, "structure": {"cell": {"a": 4.217, "b": 4.466, "c": 11.179}, "sites": [["La", "1a", 0, 0, 0], ["La", "1b", 0, 0.5, 0.4803], ["La", "1c", 0.5, 0, 0.7045], ["La", "1d", 0.5, 0.5, 0.2138], ["Ir", "1a", 0, 0, 0.2718], ["Ge", "1b", 0, 0.5, 0.7724], ["Ge", "1c", 0.5, 0, 0.4124], ["Ge", "1d", 0.5, 0.5, 0.922]], "relaxed_in": "r²SCAN", "starting_structure": "a calculated one from the Alexandria database"}, "ground_state": {"method": "r²SCAN", "program": "our DFT code", "energy_above_hull_meV_per_atom": 86, "magnetic_order": "ferromagnetic", "kind_of_order_is_decided_in_this_method": false}, "notes_on_the_results": {"notes": ["Within 1.5 eV of the Fermi level the density of states, per eV and atom and averaged over about 0.1 eV, is highest (1.20) at +1.00 eV. Within 1.5 eV of the Fermi level it is lowest (0.35) at −1.30 eV.", "The remaining notes are on the crystal's structure and ground state.", "The magnetic order is undecided, since a rougher run with opposed spins, which are slight within the atomic spheres, ended near or below parallel spins and wasn't followed up. DFT often gives a metal weak moments that the real one lacks, so this one's may not be real."]}, "run_times": {"this_property": ["Our DFT code, r²SCAN single point with density of states, 2 runs (8 atoms, 1,440-point k-mesh for the density of states, spin-polarised): 2.3 min (288 k-points) and 4.3 min (780 k-points) on 16 vCPUs (AMD EPYC)."]}}